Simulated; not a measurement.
{"formula": "Ba3In2WO9", "space_group": "P-3m1", "property": "phonon spectrum", "method": {"name": "harmonic phonons by finite displacements in r²SCAN", "program": "Our DFT code for the forces and phonopy 4.13 for the interpolation, with our own scripts for the force constants and sums", "known_error": "In our tests of r²SCAN, 11 of 136 crystals with a measured structure had an imaginary mode, and in 7 crystals whose lowest mode was at 20i to 73i cm⁻¹, VASP's lay within 9 cm⁻¹ of it."}, "notes": ["The force constants are from frozen waves at 4 distinct wavevectors, on a superlattice that is at least 11 Å across.", "The LO–TO splitting is from Born charges and ε∞ found by perturbation theory in our DFT code with r²SCAN.", "The zone's boundary is listed only where a wave doubles the cell.", "The dispersion's lines are in the reciprocal axes of the conventional cell, and run from Γ up to the wave that doubles the primitive cell. A point with * is interpolated, which is least sure for the lowest branches, and can make a real mode imaginary. At ζ = 0 the longitudinal modes have their shift for that direction.", "A negative frequency is an imaginary one.", "The values leave out spin–orbit coupling.", "The remaining notes are on the crystal's structure and ground state.", "The gap in r²SCAN is typically 20 to 30% too narrow, by our tests."], "caution": "Some of these results are doubtful; see the notes after them.", "structure": {"cell": {"a": 5.891, "c": 7.215}, "sites": [["Ba", "1a", 0, 0, 0], ["Ba", "2d", "1/3", "2/3", 0.3129], ["In", "2d", "1/3", "2/3", 0.8325], ["W", "1b", 0, 0, 0.5], ["O", "3e", 0.5, 0, 0], ["O", "6i", 0.1552, 0.8448, 0.6522]], "relaxed_in": "r²SCAN", "starting_structure": "a calculated one from the Materials Project"}, "values": {"has_imaginary_modes": true, "most_imaginary_frequency_cm-1": -60, "most_imaginary_at": "A", "highest_frequency_cm-1": 824, "optical_frequencies_at_gamma_cm-1": [34, 91, 91, 94, 96, 96, 96, 110, 110, 114, 122, 122, 128, 128, 130, 166, 166, 186, 217, 217, 220, 220, 228, 241, 251, 269, 269, 314, 314, 380, 407, 407, 421, 513, 513, 580, 580, 592, 610, 610, 752, 824], "frequencies_at_zone_boundary_cm-1": {"A": [-60, 38, 38, 61, 61, 66, 66, 97, 102, 102, 107, 110, 114, 114, 133, 133, 133, 144, 151, 193, 193, 210, 210, 237, 238, 252, 252, 262, 262, 300, 300, 374, 402, 407, 407, 426, 543, 543, 547, 547, 617, 617, 729, 739, 824], "M": [71, 75, 78, 81, 81, 88, 88, 89, 100, 100, 114, 126, 133, 140, 146, 158, 159, 172, 181, 191, 207, 207, 220, 235, 237, 238, 275, 281, 281, 310, 336, 338, 391, 414, 416, 436, 517, 537, 548, 603, 608, 617, 727, 736, 815], "L": [79, 79, 82, 86, 87, 87, 91, 102, 103, 107, 120, 126, 129, 136, 149, 150, 159, 166, 180, 200, 205, 214, 219, 229, 236, 246, 249, 265, 272, 297, 332, 388, 388, 391, 418, 435, 512, 532, 581, 598, 609, 615, 707, 739, 816]}, "dispersion_cm-1": {"(ζ, 0, 0)": {"ζ = 0": [0, 0, 0, 34, 91, 93, 94, 96, 96, 96, 110, 114, 116, 122, 128, 128, 129, 130, 166, 186, 209, 217, 217, 220, 228, 238, 241, 251, 269, 300, 314, 380, 406, 407, 407, 421, 513, 533, 580, 580, 592, 610, 712, 752, 824], "ζ = 1/4*": [45, 49, 77, 82, 88, 90, 90, 94, 96, 98, 111, 118, 126, 127, 135, 146, 152, 155, 172, 185, 195, 212, 216, 218, 232, 253, 259, 265, 273, 306, 321, 358, 402, 410, 418, 425, 519, 539, 565, 570, 611, 614, 719, 745, 820], "ζ = 1/2": [71, 75, 78, 81, 81, 88, 88, 89, 100, 100, 114, 126, 133, 140, 146, 158, 159, 172, 181, 191, 207, 207, 220, 235, 237, 238, 275, 281, 281, 310, 336, 338, 391, 414, 416, 436, 517, 537, 548, 603, 608, 617, 727, 736, 815]}, "(ζ, ζ, 0)": {"ζ = 0": [0, 0, 0, 34, 91, 93, 94, 96, 96, 96, 110, 114, 116, 122, 128, 128, 129, 130, 166, 186, 209, 217, 217, 220, 228, 238, 241, 251, 269, 300, 314, 380, 406, 407, 407, 421, 513, 533, 580, 580, 592, 610, 712, 752, 824], "ζ = 1/3*": [75, 77, 77, 83, 84, 84, 97, 97, 101, 116, 120, 120, 126, 135, 135, 161, 161, 169, 203, 203, 204, 213, 213, 215, 262, 262, 272, 272, 284, 312, 331, 358, 358, 416, 430, 430, 502, 556, 556, 603, 607, 607, 732, 732, 814], "ζ = 1/2": [71, 75, 78, 81, 81, 88, 88, 89, 100, 100, 114, 126, 133, 140, 146, 158, 159, 172, 181, 191, 207, 207, 220, 235, 237, 238, 275, 281, 281, 310, 336, 338, 391, 414, 416, 436, 517, 537, 548, 603, 608, 617, 727, 736, 815]}, "(0, 0, ζ)": {"ζ = 0": [0, 0, 0, 34, 91, 91, 94, 96, 96, 96, 110, 110, 122, 122, 128, 128, 129, 133, 166, 166, 200, 217, 217, 220, 220, 228, 241, 269, 269, 314, 314, 378, 401, 407, 407, 421, 513, 513, 580, 580, 610, 610, 714, 753, 824], "ζ = 1/4*": [-39, 35, 35, 65, 78, 78, 84, 84, 95, 100, 100, 103, 112, 112, 130, 135, 135, 141, 179, 181, 181, 215, 215, 233, 233, 234, 239, 269, 269, 308, 308, 376, 401, 407, 407, 424, 523, 523, 569, 569, 614, 614, 720, 748, 824], "ζ = 1/2": [-60, 38, 38, 61, 61, 66, 66, 97, 102, 102, 107, 110, 114, 114, 133, 133, 133, 144, 151, 193, 193, 210, 210, 237, 238, 252, 252, 262, 262, 300, 300, 374, 402, 407, 407, 426, 543, 543, 547, 547, 617, 617, 729, 739, 824]}}, "density_of_states": {"bin_width_cm-1": 50, "percent_of_modes": [1, 18, 16, 10, 12, 9, 3, 4, 6, 0, 5, 4, 5, 0, 4, 0, 2], "percent_imaginary": 0.1}, "mean_frequency_cm-1": null, "zero_point_energy_meV_per_atom": null, "vibrational_entropy_J_per_K_mol_atoms": null, "isochoric_heat_capacity_J_per_K_mol_atoms": null}, "ground_state": {"method": "r²SCAN", "program": "our DFT code", "energy_above_hull_meV_per_atom": 8, "magnetic_order": "none"}, "notes_on_the_results": {"notes": ["There are imaginary modes at 1 of the 4 wavevectors that were calculated. The lowest calculated mode is 60i cm⁻¹ at A. It has 100% of its kinetic energy on O, and moves the atoms mostly perpendicular to c. O moves furthest. So the crystal would distort at 0 K, unless zero-point motion prevents it. Heat can make such a structure stable, which harmonic phonons can't show.", "The optical frequencies at Γ are without the shift of the longitudinal modes, which takes none above the highest.", "The sums over the modes don't count as values, since they need every mode to be real. With every imaginary mode taken as a real one of the same size, the sums over the zone give a mean frequency of 285 cm⁻¹, a zero-point energy of 52.9 meV per atom, and at 298 K an entropy of 26.0 and a heat capacity of 20.6 J/(K·mol of atoms). The lowest gap in the spectrum runs from 436 to 502 cm⁻¹.", "The remaining notes are on the crystal's structure and ground state.", "The crystal lies 8 meV per atom above another structure of this formula, one from the Materials Project in space group Immm."]}, "run_times": {"this_property": ["Our DFT code, r²SCAN single point (15 atoms, 144 k-points): 20 s on 4 vCPUs (AMD EPYC).", "Our DFT code, r²SCAN single point, 56 runs: from 10 s (15 atoms, 144 k-points) to 44 s (30 atoms, 72 k-points) on 16 vCPUs (AMD EPYC), summing to 20 min.", "Our DFT code, r²SCAN DFPT permittivity and Born charges with their ground state (15 atoms, 100 k-points, further k-points of its own for the field's response): 15 s on 16 vCPUs (AMD EPYC).", "phonopy, phonon spectrum and thermal properties from given force constants (15 atoms): 9 s on 4 vCPUs (Intel Xeon).", "phonopy, phonon density of states from given force constants (15 atoms): 4 s on 4 vCPUs (Intel Xeon).", "phonopy, phonon dispersion from given force constants (15 atoms): 1 s on 4 vCPUs (Intel Xeon).", "Together these used 5.4 vCPU-hours."]}}